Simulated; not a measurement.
{"formula": "RbHg2", "space_group": "Imma", "property": "orbital make-up of the electronic states", "method": {"name": "r²SCAN, with Löwdin's projections of the states", "program": "our DFT code", "known_error": "In our tests on 61 crystals, our DFT code and VASP agreed within 0.05 eV on a centre and 1 point on a share nine times in ten, but another choice of orbitals often changes a share by 10 to 60% of itself, and typically moves a centre by 0.1 eV, or by 0.3 for an early metal's d and 0.7 for a metal's p."}, "notes": ["Our DFT code projects the states on free atoms' orbitals, made orthogonal by Löwdin's method, and our own script averages over energy, so counts and shares are approximate.", "A shell's centre is the mean energy of the middle 80% of its filled states, over all its element's atoms, and its marks are the means around their 10% and 90% points. Its count includes its share of the bonds, so a formally empty shell has one too.", "Energies are from the Fermi level, and states are counted down to −17 eV. A shell may have gaps between its marks, so its centre is a mean and needn't be a level. Weight in a distant band can pull a mark far out, and the centre too.", "Densities of states are of both spins, and are converged to about 5%, except beside narrow peaks and in dips. Those at the Fermi level are averaged over about 0.1 eV, so beside a steep edge they take in its tail.", "The empty d shell of Rb isn't projected on, though those of Ca, Sr and Ba are. So the other atoms' figures take in part of that weight, and can read up to about a fifth higher than they would beside one of those three.", "These states are calculated without spin–orbit coupling, which would split Hg 5d and Rb 4p."], "caution": "Some of these results are doubtful; see the notes after them.", "structure": {"cell": {"a": 5.357, "b": 8.371, "c": 9.297}, "sites": [["Rb", "4e", 0, 0.25, 0.0537], ["Hg", "8h", 0, 0.0629, 0.6637]], "relaxed_in": "r²SCAN", "starting_structure": "a calculated one from the Materials Project"}, "values": {"filled_shells": {"Rb 4p": {"electrons_per_atom": 6.0, "centre_eV": -12.79, "lower_mark_eV": -12.9, "upper_mark_eV": -12.7}, "Hg 5d": {"electrons_per_atom": 10.0, "centre_eV": -7.52, "lower_mark_eV": -8.0, "upper_mark_eV": -7.0}}, "states_at_the_fermi_level_per_eV_per_atom": 0.54, "mean_states_per_eV_per_atom_in_ranges_from_the_fermi_level": {"−1.5 to 0 eV": 0.26, "−0.3 to 0 eV": 0.47, "0 to 0.3 eV": 0.57, "0 to 1.5 eV": 0.55}, "shares_at_the_fermi_level_percent": {"Hg 5d": 1, "the rest": 99}, "states_at_the_fermi_level_per_eV_per_atom_of_its_element": {"Hg 5d": 0.005}}, "ground_state": {"method": "r²SCAN", "program": "our DFT code", "energy_above_hull_meV_per_atom": 0, "magnetic_order": "none"}, "notes_on_the_results": {"notes": ["Within 1.5 eV of the Fermi level the density of states, per eV and atom and averaged over about 0.1 eV, is highest (0.62) at +0.40 eV. Within 1.5 eV of the Fermi level it is lowest (0.079) at −1.45 eV.", "The rest of the states lies in shells that aren't named, such as most elements' outer s, or in no orbital, as between the atoms. At the Fermi level it is so large that the named shells are a poor description. Most metals' empty p shells aren't projected on, so their neighbours' counts and shares take in part of that weight.", "The remaining notes are on the crystal's structure and ground state.", "Learned potentials relaxed some other structures of this formula and put them higher, and DFT didn't calculate them, so one may still be lower."]}, "run_times": {"this_property": ["Our DFT code, r²SCAN single point with density of states (6 atoms, 8×8×8 k-mesh, 14×14×14 k-mesh for the density of states): 29 s on 16 vCPUs (AMD EPYC)."]}}